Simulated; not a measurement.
{"formula": "Cu2CdSiTe2Se2", "space_group": "Fmm2", "property": "Seebeck coefficient against doping and temperature", "of": {"carriers": "holes"}, "method": {"name": "Boltzmann equation at a constant relaxation time, on HSE06's bands with spin–orbit coupling, as our own script fitted them to its levels and r²SCAN's", "program": "The DFT code and BoltzTraP2 26.3.1", "known_error": "In our tests on 16 doped crystals with gaps under 1 eV in r²SCAN, it missed 66 measured coefficients by 20 μV/K in the median, and nine in ten by under 70."}, "notes": ["BoltzTraP2 interpolated the bands from 266 k-points that symmetry leaves distinct, and misses further points near the edges by about 1 meV.", "Each mass is that of one parabolic band with as many holes and the same conductivity or Seebeck coefficient.", "The values without an axis are for grains of all orientations side by side.", "While one sign of carrier conducts, the coefficient depends on how the relaxation time changes with energy, and not on its length. The second set of values has scattering in proportion to the density of states, which in doped crystals missed measurements by more, nearly always falling short, and sometimes had the wrong sign.", "Doping only moves the Fermi level in the static crystal's bands, which is crude at 10²¹ per cm³. Phonon drag and polarons are left out, and whether the crystal can be so doped or so heated isn't calculated.", "The remaining notes are on the crystal's structure and ground state.", "r²SCAN+rVV10 puts Cu's and Ag's filled d levels too high, so such a compound's gap is typically 0.6 to 1.1 eV too narrow, and can close."], "caution": "Some of these results are doubtful; see the notes after them.", "values": {"net_doping_per_cm3": [1e+18, 1e+19, 1e+20, 1e+21], "seebeck_coefficient_microvolt_per_K": {"300 K": [404, 220, 102, 62], "600 K": [557, 364, 205, 105], "900 K": [650, 462, 281, 136]}, "seebeck_coefficient_with_scattering_by_density_of_states_microvolt_per_K": {"300 K": [318, 138, 27, 10], "600 K": [436, 243, 85, 32], "900 K": [486, 322, 146, 52]}, "seebeck_coefficient_by_axis_microvolt_per_K": {"a": {"300 K": [399, 214, 94, 74], "600 K": [552, 360, 206, 115], "900 K": [656, 466, 287, 142]}, "b": {"300 K": [411, 230, 121, 49], "600 K": [576, 383, 219, 101], "900 K": [657, 478, 293, 149]}, "c": {"300 K": [414, 232, 108, 40], "600 K": [558, 364, 195, 77], "900 K": [632, 444, 259, 112]}}, "conductivity_over_relaxation_time_1e18_per_ohm_m_s": {"300 K": [0.065, 0.61, 4.6, 37], "600 K": [0.049, 0.48, 4.3, 36], "900 K": [0.042, 0.41, 3.9, 33]}, "conductivity_over_relaxation_time_by_axis_1e18_per_ohm_m_s": {"a": {"300 K": [0.12, 1.2, 8.1, 70], "600 K": [0.089, 0.87, 7.6, 68], "900 K": [0.076, 0.75, 7.1, 64]}, "b": {"300 K": [0.022, 0.21, 1.8, 16], "600 K": [0.019, 0.18, 1.8, 15], "900 K": [0.017, 0.17, 1.7, 15]}, "c": {"300 K": [0.048, 0.46, 4.0, 26], "600 K": [0.039, 0.39, 3.6, 24], "900 K": [0.032, 0.32, 3.0, 21]}}, "undoped_seebeck_coefficient_microvolt_per_K": {"600 K": -466, "900 K": -326}, "undoped_seebeck_coefficient_with_scattering_by_density_of_states_microvolt_per_K": {"600 K": -784, "900 K": -572}, "undoped_seebeck_coefficient_by_axis_microvolt_per_K": {"a": {"600 K": -301, "900 K": -222}, "b": {"600 K": -750, "900 K": -503}, "c": {"600 K": -493, "900 K": -355}}, "undoped_conductivity_over_relaxation_time_1e18_per_ohm_m_s": {"600 K": 9.6e-05, "900 K": 0.0068}, "undoped_conductivity_over_relaxation_time_by_axis_1e18_per_ohm_m_s": {"a": {"600 K": 0.00013, "900 K": 0.0098}, "b": {"600 K": 7e-05, "900 K": 0.0048}, "c": {"600 K": 8.2e-05, "900 K": 0.0056}}, "undoped_carriers_of_each_sign_per_cm3": {"600 K": 530000000000000.0, "900 K": 4.2e+16}, "fermi_level_below_the_valence_band_top_eV": {"300 K": [-0.05, 0.01, 0.12, 0.32], "600 K": [-0.18, -0.06, 0.08, 0.3], "900 K": [-0.35, -0.17, 0.02, 0.27]}, "conductivity_mass_in_electron_masses": {"300 K": [0.44, 0.46, 0.61, 0.76], "600 K": [0.57, 0.59, 0.65, 0.79], "900 K": [0.68, 0.69, 0.72, 0.84]}, "seebeck_mass_in_electron_masses": {"300 K": [0.5, 0.53, 0.79, 2.1], "600 K": [0.82, 0.85, 1.1, 1.9], "900 K": [1.2, 1.2, 1.4, 1.8]}, "highest_power_factor_over_relaxation_time_1e10_W_per_m_K2_s": {"300 K": 14, "600 K": 39, "900 K": 62}, "doping_at_that_power_factor_per_cm3": {"300 K": 1e+21, "600 K": 1e+21, "900 K": 1e+21}, "seebeck_coefficient_at_that_power_factor_microvolt_per_K": {"300 K": 62, "600 K": 105, "900 K": 136}, "with_a_coefficient_of_at_least_100_microvolt_per_K": {"highest_power_factor_over_relaxation_time_1e10_W_per_m_K2_s": {"300 K": 4.9}, "doping_at_that_power_factor_per_cm3": {"300 K": 1e+20}, "seebeck_coefficient_at_that_power_factor_microvolt_per_K": {"300 K": 101}}, "gap_of_these_bands_eV": 1.08}, "structure": {"cell": {"a": 8.347, "b": 8.419, "c": 11.27}, "sites": [["Cu", "8b", 0.25, 0.25, 0], ["Cd", "4a", 0, 0, 0.2271], ["Si", "4a", 0, 0, 0.7296], ["Te", "8c", 0, 0.2308, 0.8715], ["Se", "8d", 0.2215, 0, 0.6047]], "relaxed_in": "r²SCAN+rVV10", "starting_structure": "a calculated one from the Open Quantum Materials Database"}, "ground_state": {"method": "r²SCAN+rVV10", "program": "dft", "energy_above_hull_meV_per_atom": 32, "magnetic_order": "none"}, "notes_on_the_results": {"notes": ["The bands are r²SCAN's, corrected by a fit to HSE06's own levels at 38 k-points. Near the edges the fit misses a point that is left out of it by about 8 meV, on average.", "The bands have a gap of 1.08 eV, against a gap of 0.52 eV in r²SCAN with spin–orbit coupling.", "Within 0.3 eV of their top, the valence bands have maxima at Γ (one valley), at Γ (one valley, 0.14 eV lower) and at the zone-boundary point k = (1, 0, 0) (one valley, 0.20 eV lower). Here k is in the reciprocal axes of the conventional cell. Valleys with a barrier of under 15 meV between them count as one.", "The undoped values hang on the gap, and the coefficient above all on the assumption that electrons and holes have the same relaxation time. At 600 and 900 K they hold only for a perfect crystal, since a real one's defects can outnumber so few carriers. At 600 K the coefficient can be tens of μV/K off, since the sums count no state over 18 kT from the Fermi level. At 300 K the gap is too wide for the sums to give them.", "The highest power factor is sought among the dopings of 10¹⁷ to 10²¹ per cm³ that give the coefficient the carriers' own sign, and leave the Fermi level within 0.5 eV of the gap. At 300, 600 and 900 K it is still rising at one of those limits. At 300 K its coefficient is under 100 μV/K in size, so the carriers' own conduction of heat would leave a poor thermoelectric."]}, "run_times": {"this_property": ["r²SCAN single point, 2 runs (8 atoms): 12 s (4×4×4 k-mesh) and 23 s (200 k-points) on 4 vCPUs (AMD EPYC).", "r²SCAN single point with band energies, 3 runs (8 atoms, 128 k-points): from 17 s (bands at 4 k-points) to 46 s (bands at 110 k-points) on 4 vCPUs (AMD EPYC), summing to 83 s.", "r²SCAN+SOC single point with band energies, 8 runs (8 atoms, 96 k-points): from 14 s (bands at 4 k-points) to 34 s (bands at 87 k-points) on 16 vCPUs (AMD EPYC), summing to 3.0 min.", "Gaussian-process model of a hybrid's correction to the bands, 3 runs: 1 to 2 s each on 4 vCPUs (Intel Xeon), summing to 4 s.", "HSE06+SOC single point with band energies, 2 runs (8 atoms, 16 k-points, light settings): 1.9 min (bands at 13 k-points) and 2.4 min (bands at 18 k-points) on 16 vCPUs (AMD EPYC).", "BoltzTraP2, band interpolation and Boltzmann transport (8 atoms, 10 bands, 266 irreducible k-points): 10 s on 4 vCPUs (Intel Xeon).", "BoltzTraP2, band interpolation and search for valleys (8 atoms, 10 bands, 266 irreducible k-points): 8 s on 4 vCPUs (Intel Xeon).", "Together these used 2.1 vCPU-hours."]}}